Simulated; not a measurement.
{"formula": "Ba2HfF8", "space_group": "Pnma", "property": "electric field gradients and quadrupole couplings", "method": {"name": "r²SCAN", "program": "dft", "known_error": "In our tests on 74 crystals, 83 quadrupole couplings of various elements lay typically 10% from the measured ones, and within 25% four times in five, though small ones can be far off."}, "notes": ["The gradients are for atoms at rest. Vzz is the tensor's principal value of largest size. A coupling is the size of eQVzz/h, for the isotope's tabulated quadrupole moment Q (Stone, IAEA, INDC(NDS)-0833, 2021). A site's number counts its element's sites in the structure's order.", "Spin–orbit coupling is left out, which can move the gradients at and beside Hf. In our tests it moved some heavy elements' by next to nothing, and Bi's in Bi₂Se₃ by over half.", "The remaining notes are on the crystal's structure and ground state.", "The gap of a halide in r²SCAN is typically 25 to 35% too narrow, by our tests."], "values": {"sites": {"Ba1": {"Vzz_1e21_V_per_m2": 6.23, "asymmetry": 0.56, "Vzz_axis": "at 49° to its shortest bond (to F)", "isotope": "137Ba", "quadrupole_coupling_size_MHz": 35.6, "highest_NQR_line_MHz": 18.7}, "Ba2": {"Vzz_1e21_V_per_m2": -6.88, "asymmetry": 0.71, "Vzz_axis": "at 31° to its shortest bond (to F)", "isotope": "137Ba", "quadrupole_coupling_size_MHz": 39.3, "highest_NQR_line_MHz": 21.2}, "Hf": {"Vzz_1e21_V_per_m2": 11.5, "asymmetry": 0.73, "isotope": "177Hf", "quadrupole_coupling_size_MHz": 937, "highest_NQR_line_MHz": 189}, "F1": {"Vzz_1e21_V_per_m2": 4.19, "asymmetry": 0.11}, "F2": {"Vzz_1e21_V_per_m2": 4.83, "asymmetry": 0.29}, "F3": {"Vzz_1e21_V_per_m2": 3.94, "asymmetry": 0.57}, "F4": {"Vzz_1e21_V_per_m2": 4.45, "asymmetry": 0.53}, "F5": {"Vzz_1e21_V_per_m2": 4.46, "asymmetry": 0.31}}}, "structure": {"cell": {"a": 9.692, "b": 5.6, "c": 11.897}, "sites": [["Ba", "4c", 0.0542, 0.25, 0.1603], ["Ba", "4c", 0.1387, 0.25, 0.5587], ["Hf", "4c", 0.2578, 0.25, 0.8588], ["F", "4c", 0.3528, 0.25, 0.0249], ["F", "4c", 0.3642, 0.25, 0.6929], ["F", "8d", 0.0932, 0.0111, 0.3628], ["F", "8d", 0.1435, 0.0168, 0.9619], ["F", "8d", 0.1573, 0.0119, 0.7547]], "relaxed_in": "r²SCAN", "starting_structure": "a guess, made by putting other elements into another crystal's structure, and relaxing or resizing it with learned potentials"}, "ground_state": {"method": "r²SCAN", "program": "dft", "energy_above_hull_meV_per_atom": 0, "magnetic_order": "none"}, "run_times": {"this_property": ["r²SCAN single point with electric field gradients (44 atoms, 60 k-points): 22 s on 16 vCPUs (AMD EPYC)."]}}